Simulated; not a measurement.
{"film": "amorphous Ga–Zn oxide (Ga:Zn = 5:1)", "defect": "two H in an oxygen vacancy", "series": "Pairs of H in oxygen vacancies in amorphous Ga–Zn oxide (Ga:Zn = 5:1), from site to site", "method": "Plane-wave PAW DFT in our DFT code, at the one k-point (¼, ¼, ¼) and at the film's own fixed lattice. r²SCAN found the structures, with the middle of a smooth cutoff at 330 eV in the searches and then at 540 eV. HSE06, DD-PBE0 and HISS are single points at those structures, at 510 eV. DD-PBE0 has 1/ε∞ = 0.309 of exact exchange, by the film's calculated ε∞, and HISS is a double range-separated hybrid. An even number of electrons was relaxed without spin, and then tested for a lower magnetic state in r²SCAN, but in the hybrids only at saddles with a narrow gap. \"HSE06, relaxed\" is no single point, but has each structure converged again in HSE06. At each charge DFT relaxed starting structures about the site, and for a full shell that stayed there a learned potential proposed more. The lowest form at the site was taken, which needn't be the lowest in the cell. Where hops were searched, it then settled, step by step, into any lower minimum that it reaches with its electrons kept, either over less than 0.2 eV or, if that minimum is no hop away, by a way no higher than its lowest hop. Values are for the settled form unless they say otherwise. At charge 0 only forms with both H on metals were searched, and others may lie lower. At +2, which was searched less widely, the pair is H₂, or one H on metal with a hydroxyl near it. A formation energy has the Fermi level at the conduction edge, counts O from ½O₂ and H from ½H₂ at rest, and has Kumagai and Oba's correction for a charge's images. A level (q/q′) is the Fermi level at which those charges tie. Levels are counted from the same method's conduction edge in the perfect cell, with its atoms at rest, so a negative one is in the gap and a positive one in the band. That edge is at Γ, from a 2×2×2 mesh. Electrons that spread over more than a quarter of the atoms are the band's, and give no value. Atoms' shares and charges, lengths and harmonic wavenumbers are r²SCAN's. A free energy adds the ideal gas and three modes for each atom that comes or goes, and no other change in the film's vibrations or edges. To see whether the glass itself had relaxed, each full shell's form was undone, with any missing O put back in the best of up to 25 holes. A form one hop away wasn't, and may include such a gain. It's the end of one of the lowest few hops, and others may end lower. In, Ga and Zn count as bonded to O within 2.65, 2.35 and 2.5 Å, and to H within 2.45, 2.2 and 2.25. A bond to O is broken or made if it passes that by 0.15 Å on both sides. Coordinates are in Å from the O, the vacant site, the H or the middle of two H.", "film's_making": "The film is modelled by 8 cubic, periodic and stoichiometric cells of 174 atoms, with no surface and no hydrogen of their own. A learned potential cooled each from a melt, at 10 K/ps from 1,900 to 700 K, at no pressure. r²SCAN relaxed the cells to zero pressure, though a cube keeps a shear stress of about 1 GPa, and aged them: it put a vacancy (neutral, and +2) or a proton at each O, or a hydride beside each metal atom, relaxed, undid that and relaxed again, and kept any form that was over 0.04 eV lower with no O–O or metal–metal bond. A wider search can still find lower ones. A sputtered or ALD film isn't made so, and its structure may differ.", "known_errors": "At 34 sites r²SCAN's search was repeated with twice the effort and another seed. Of their 60 forms, 49 kept their energy within 0.05 eV. Seven came out lower, by up to 0.4 eV (about 30% of r²SCAN's gap), and four higher, by up to 0.75. Forms in five compositions were relaxed again in cells eight times as large, in r²SCAN at the lower cutoff and with no new search. Some bare vacancies then gave their electrons to the band, and fell by 0.4 to 1.5 eV (30% of r²SCAN's gap or more), so the small cell can hold forms that a film wouldn't. They were all three neutral ones whose filled level lay within 0.3 eV of the conduction edge, three of 13 from there to 0.7, and seven of nine at +1 within 0.6, but none of 13 deeper forms. With electrons kept at the defect, 39 levels moved by 0.05 eV (root mean square; 4% of that gap), and 81 formation energies by 0.06, but 20 others, in which more than five atoms move over 0.5 Å, by 0.18 (15%). At the same structures, 16 r²SCAN levels differed in VASP by 0.04 eV, and 40 formation energies by 0.07 (root mean squares; 3 and 5% of the gap). From each method's conduction edge, 29 levels lay on average 0.57 eV higher in r²SCAN than in the RPA with G₀W₀'s edge, and 0.40 higher in HSE06 (19 and 14% of G₀W₀'s gap). DD-PBE0's and HISS's differed from the RPA's by 2 and 5% of it (root mean squares), though their gaps are 17% wider.", "lab_check": "We found no measured thermodynamic level or formation energy of this defect in an amorphous film, so those and their trends with composition are unchecked. HSE06's gap of amorphous InGaZnO₄ is 21% under measured ones, and DD-PBE0's and HISS's are 8 to 9% over.", "cell": {"atoms": "Ga60 Zn12 O102", "side_Å": 12.83, "film's_density_g/cm³": 5.2}, "site": "cell 5, site 133 (Ga2Zn), an O that was chosen at random, apart from its cell's others", "that_O_in_the_perfect_film": {"its_metals_(and_how_many_O_each_has)": "Ga at 1.81 Å (4 O), Ga at 1.92 Å (5 O), Zn at 2.02 Å (4 O)", "Bader_charge_e": -1.32, "electron's_potential_energy_over_the_mean_at_O_eV": 0.44, "atoms_within_3.5_Å_xyz": "O 0.00 0.00 0.00; Ga -0.68 1.62 0.44; Ga 0.75 -1.02 -1.44; Zn -0.74 -1.72 0.76; O -0.79 -0.60 -2.48; O 1.55 1.46 1.63; O 0.69 -2.57 -0.38; O 2.56 -0.39 -0.88; Ga 2.58 0.15 0.90; O -1.53 1.30 2.09; O -2.04 1.86 -0.95; Ga -1.60 1.01 -2.57; O 0.14 3.31 0.34; O -0.52 -2.00 2.62; O -2.55 -2.18 0.19; O 2.38 -1.32 1.98"}, "cell's_gap_eV": {"r²SCAN": 2.24, "HSE06": 3.39, "DD-PBE0": 4.71, "HISS": 4.43, "HSE06, relaxed": 3.41}, "calculated_static_permittivity_in_the_correction": 11.0, "charges": [{"charge": "+2", "starting_structures": "31, of which 2 went to another place or bonding", "hydrogen_is": "one H on metal and a hydroxyl", "hydrogen": [{"nearest_O_Å": 2.484, "its_metals": "Ga at 1.57 Å (3 O), Ga at 2.18 Å (4 O)", "other_H_Å": 3.988, "Bader_charge_e": -0.43}, {"nearest_O_Å": 0.973, "next_O_Å": 2.1, "between_those_O_Å": 2.87, "nearest_O's_metals": "Ga at 1.90 Å (4 O), Ga at 1.91 Å (4 O)", "other_H_Å": 3.988, "Bader_charge_e": 0.62}], "from_the_chosen_site_Å": 2.37, "film's_change": {"furthest_move": "O by 0.73 Å", "move_over_0.5_Å": "1 O and 1 Zn", "bonds_broken": "1 Ga–O", "bonds_made": "1 Zn–O"}, "atoms_within_3.5_Å_xyz": "O 0.04 0.45 -1.43; Ga -1.30 -0.75 -0.81; O -1.78 0.12 0.76; H 0.35 -1.34 1.44; H -0.35 1.34 -1.44; Ga -0.33 -0.06 2.06; O -0.35 -2.29 -0.75; O 0.50 1.61 2.00; Ga 1.48 0.12 -2.64; Ga 1.26 -2.78 0.08; O 2.40 -1.33 -2.03; O -2.53 -0.74 -2.23", "H's_wavenumbers_cm⁻¹": [3615, 1838, 1056, 827, 566, 531], "formation_energy_eV": {"r²SCAN": 3.82, "HSE06": 4.22, "DD-PBE0": 5.36, "HISS": 5.24, "HSE06, relaxed": 4.3}, "of_which_the_images'_correction_in_r²SCAN_eV": 0.51, "to_add_for_a_free_energy_eV": {"for its O, against 0.2 bar of O₂": {"100 °C": -0.39}, "for its H, against 0.05 bar of H₂": {"100 °C": 0.75}, "note": "Those two gases can't be in equilibrium together. In H₂, water sets a far lower potential for O, which wasn't calculated."}}, {"charge": "+1", "starting_structures": "2, of which 1 gave electrons to the conduction band", "hydrogen_is": "two H on metals", "hydrogen": [{"nearest_O_Å": 2.475, "its_metals": "Zn at 1.74 Å (4 O), Ga at 2.03 Å (3 O)", "other_H_Å": 1.824, "Bader_charge_e": -0.14}, {"nearest_O_Å": 2.542, "its_metals": "Ga at 1.61 Å (3 O)", "other_H_Å": 1.824, "Bader_charge_e": -0.36}], "from_the_chosen_site_Å": 0.31, "film's_change": {"furthest_move": "O by 0.63 Å", "move_over_0.5_Å": "2 O", "bonds_broken": "2 Ga–O", "bonds_made": "3 Ga–O"}, "formation_energy_eV": {"r²SCAN": 5.76, "HSE06": 6.12, "DD-PBE0": 6.75, "HISS": 6.83}, "of_which_the_images'_correction_in_r²SCAN_eV": 0.13}, {"charge": "0", "starting_structures": "39", "hydrogen_is": "two H on metals", "hydrogen": [{"nearest_O_Å": 2.393, "its_metals": "Ga at 1.61 Å (3 O), Zn at 1.73 Å (3 O)", "other_H_Å": 2.344, "Bader_charge_e": -0.44}, {"nearest_O_Å": 2.541, "its_metals": "Ga at 1.69 Å (4 O), Ga at 1.87 Å (3 O)", "other_H_Å": 2.344, "Bader_charge_e": -0.5}], "from_the_chosen_site_Å": 0.64, "film's_change": {"furthest_move": "O by 0.80 Å", "move_over_0.5_Å": "3 O and 1 Ga", "bonds_broken": "4 Ga–O and 2 Zn–O", "bonds_made": "3 Ga–O"}, "H's_wavenumbers_cm⁻¹": [1945, 1490, 1082, 852, 727, 570], "formation_energy_eV": {"r²SCAN": 3.95, "HSE06": 3.82, "DD-PBE0": 3.83, "HISS": 3.96, "HSE06, relaxed": 3.82}, "to_add_for_a_free_energy_eV": {"for its O, against 0.2 bar of O₂": {"100 °C": -0.39}, "for its H, against 0.05 bar of H₂": {"100 °C": 0.64}, "note": "Those two gases can't be in equilibrium together. In H₂, water sets a far lower potential for O, which wasn't calculated."}}], "level_(+2/0)_from_the_conduction_edge_eV": {"r²SCAN": 0.06, "HSE06": -0.2, "DD-PBE0": -0.76, "HISS": -0.64, "HSE06, relaxed": -0.24}, "stable_charge_at_the_conduction_edge,_before_any_hop": {"r²SCAN": "+2", "HSE06": "0", "DD-PBE0": "0", "HISS": "0", "HSE06, relaxed": "0"}, "those_methods_agree_on_it": false, "formation_energy_of_this_site's_vacancy_with_no_H,_before_any_settling_elsewhere,_by_charge_eV": {"+2": {"r²SCAN": 4.45, "HSE06": 4.75, "DD-PBE0": 5.87, "HISS": 5.7, "HSE06, relaxed": 4.82}, "0": {"r²SCAN": 3.66, "HSE06": 3.37, "DD-PBE0": 3.38, "HISS": 3.48, "HSE06, relaxed": 3.38}}, "energy_of_filling_it_from_H₂,_for_each_H,_with_electrons_at_the_conduction_edge_eV": {"from charge 0 to 0": {"r²SCAN": 0.14, "HSE06": 0.22, "DD-PBE0": 0.23, "HISS": 0.24, "HSE06, relaxed": 0.22}, "from charge +2 to 0": {"r²SCAN": -0.25, "HSE06": -0.46, "DD-PBE0": -1.02, "HISS": -0.87, "HSE06, relaxed": -0.5}}, "notes": ["At charge +1, relaxing in HSE06 led to another structure, with a move of 2.2 Å, so that has no value."], "note_on_the_runs": "A run of rough relaxations has up to four, with the time of all and the steps of the longest.", "run_times": ["rough r²SCAN relaxations of a search, in our DFT code, 21 runs (174 to 175 atoms): 95 to 1,517 s each on 4 vCPUs (AMD EPYC, Intel Xeon).", "relaxations with a learned potential, and not DFT, 2 runs (175 atoms): 7 to 11 s each on one shared H100.", "rough r²SCAN relaxations of a search, in our DFT code, 9 runs (174 to 175 atoms): 13 to 52 s each on one H100.", "r²SCAN relaxation and single point, in our DFT code, 4 runs (174 to 175 atoms): 15 to 20 s each on one H100.", "single points in HSE06, DD-PBE0, HISS, with the search for lower states, in our DFT code, 4 runs (174 to 175 atoms): 39 to 92 s each on one H100.", "HSE06 relaxation and single point, in our DFT code, 4 runs (174 to 175 atoms): 21 to 97 s each on one H100.", "r²SCAN force constants by finite differences, in our DFT code, 3 runs (174 to 175 atoms): 352 to 905 s each on 8 vCPUs (AMD EPYC 9755).", "the molecule O₂ in each method, in our DFT code (2 atoms): 44 s on one H200.", "the molecule H₂ in each method, in our DFT code (2 atoms): 41 s on one H200.", "r²SCAN relaxation and single point, in our DFT code (174 atoms): 148 s on 8 vCPUs (AMD EPYC).", "single points in r²SCAN, HSE06, DD-PBE0, HISS, with the search for lower states, in our DFT code (174 atoms): 126 s on one H100.", "single points in HSE06, with the search for lower states, in our DFT code (174 atoms): 47 s on one H100."]}